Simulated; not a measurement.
{"formula": "Y2RuPt", "space_group": "P4/mmm", "property": "optical response and colour of a metal", "method": {"name": "r²SCAN", "program": "dft", "known_error": "In our tests on 21 metals, its reflectance near 633 nm missed the measured one by 4 percentage points in the median, but by 19 to 28 in copper, TiN and AuAl₂, and in an earlier test by 38 in VN."}, "notes": ["The spectrum is that of independent particles, without local fields or spin–orbit coupling. The free electrons' damping isn't calculated, but taken as 0.1 eV. The transitions between bands are smeared by 0.1 eV, and their lifetimes, which would smooth peaks and dips, are left out.", "A reflectance is a flat surface's at normal incidence, and the colour is that of its mirror reflection in daylight. They and ε are means over polarisations. The film is free-standing and has that mean ε, and the sunlight is AM1.5G. The sphere is far smaller than the wavelength, and a value for a range is a mean over photon energy.", "The lowest plasmon is taken as the first energy at which ε₁ rises through zero with an ε₂ under 2, or under 5 if that zero is sharp. The strongest peak of energy loss can lie far higher. Over 8 eV ε₁ often grazes zero, so the plasmon can be many eV wide, and another zero could have counted. Its energy hasn't been tested against measurement."], "caution": "The crystal's structure or ground state is in some doubt; see the notes after the results.", "structure": {"cell": {"a": 4.817, "c": 3.494}, "sites": [["Y", "2e", 0, 0.5, 0.5], ["Ru", "1a", 0, 0, 0], ["Pt", "1c", 0.5, 0.5, 0]], "relaxed_in": "r²SCAN", "starting_structure": "a calculated one from the Alexandria database"}, "values": {"unscreened_plasma_energy_of_free_electrons_eV": 4.83, "least_unscreened_plasma_energy_over_polarisations_eV": 4.55, "polarisation_of_plasmon_and_onset": "along c", "lowest_plasmon_eV": 10.9, "interband_onset_eV": null, "reflectance_percent": {"450 nm": 44, "550 nm": 45, "633 nm": 47, "650 nm": 48}, "permittivity_at_633_nm": {"ε1": -1.5, "ε2": 11}, "interband_ε2": {"0.5 eV": 84, "0.75 eV": 48, "1 eV": 30, "1.25 eV": 20, "1.5 eV": 14, "2 eV": 11, "3 eV": 9.6, "5 eV": 8.9}, "plasmonic_quality_−ε1/ε2_at_633_nm": 0.13, "colour_CIELAB": {"L*": 73, "a*": 0, "b*": 2, "C*": 2}, "sunlight_absorbed_by_an_opaque_piece_percent": 40, "daylight_through_a_10_nm_film_percent": 35, "width_of_hyperbolic_range_eV": 0.0, "absorption_of_a_small_sphere_in_water_um2_per_um3": {"400 to 700 nm": 21, "700 to 1350 nm": 6.6}, "mean_interband_ε2_from_800_to_2500_nm": 35}, "ground_state": {"method": "r²SCAN", "program": "dft", "energy_above_hull_meV_per_atom": 32, "magnetic_order": "none"}, "notes_on_the_results": {"notes": ["The free electrons' plasma energy is 4.83 eV (4.5 across c and 5.3 along c). The plasmon is given for light polarised along c, where the crystal conducts best. That polarisation's ε₁ first rises through zero at 2.21 eV, but with an ε₂ of 11 that is too damped to count as a plasmon. The lowest zero that is sharp, or has little loss, is the plasmon at 10.90 eV.", "For light polarised along c, the ε₂ of the transitions between bands is already over 1 at 0.3 eV, the lowest energy that is looked at, so no onset is given. A clear window, in which it stays under 1 just above the plasmon, is looked for only where the plasmon lies under 5 eV.", "The absorption of a small sphere of it in water has no strong, clear peak between 0.5 and 5 eV, but rises to 51 μm² per μm³ by 5 eV. The sphere's plasmon needs ε₁ near −3.5 and a small ε₂.", "From 4.37 eV to 5.15 eV, ε₁ is negative for one polarisation and positive for another, and that is the widest of several such stretches. But to count as hyperbolic it has to be larger in size than ε₂ in both, and no such range is 0.05 eV wide. Within that stretch it comes nearest at 4.56 eV, where ε is −0.81 + 9.4i across c and 0.78 + 8.3i along c.", "The remaining notes are on the crystal's structure and ground state.", "The crystal lies 32 meV per atom above another structure of this formula, one from Alexandria in space group P4/mmm too but with its atoms arranged differently."]}, "run_times": {"this_property": ["r²SCAN single point with independent-particle optics (4 atoms, 784 k-points, 392-point k-mesh for the optics, 74 bands, k·p interpolation between the k-points): 44 s on 4 vCPUs (Intel Xeon)."]}}